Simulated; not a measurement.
{"formula": "Fr3CrF6", "space_group": "Fm-3m", "property": "orbital make-up of the electronic states", "method": {"name": "r²SCAN+U (U = 1 eV on Cr), with Löwdin's projections of the states", "program": "our DFT code", "known_error": "In our tests on eleven compounds of Cr to Ni, VASP's U, which acts on other orbitals than our DFT code's, gave the d states 1 to 9 points more of the valence edge, in one made the lowest empty state another band's, and moved the d states' centre up by up to 0.4 eV and the anion's p down by up to 0.6 in the five where those were compared, while another choice of orbitals often changes a share by 10 to 60% of itself."}, "notes": ["Our DFT code projects the states on free atoms' orbitals, made orthogonal by Löwdin's method, and our own script averages over energy, so counts and shares are approximate.", "A shell's centre is the mean energy of the middle 80% of its filled states, over all its element's atoms, and its marks are the means around their 10% and 90% points. Its count includes its share of the bonds, so a formally empty shell has one too.", "What a shell has below the lowest energy that is counted, as in the 2s bands of N, O and F, is left out, so its count can be short.", "Energies are from the valence-band top, and states are counted down to −12 eV. A shell may have gaps between its marks, so its centre is a mean and needn't be a level. Weight in a distant band can pull a mark far out, and the centre too.", "The U lowers the filled states of the shell that it acts on and raises the empty ones, so these figures depend on its size.", "The shares of the highest filled and the lowest empty state are means over any states that are degenerate with them. Those within 0.3 eV can differ, since a flatter band nearby can outweigh that state.", "The rest of the states lies in shells that aren't named, such as most elements' outer s, or in no orbital, as between the atoms. Most metals' empty p shells aren't projected on, so their neighbours' counts and shares take in part of that weight.", "The values leave out spin–orbit coupling.", "The remaining notes are on the crystal's structure and ground state.", "Nearly all the compounds of Fr from which the hull is built are copies of like elements' compounds, so a missing competing phase is likelier than usual.", "In our tests on five chlorides and bromides, the gap in r²SCAN with a U was up to 1.5 eV too narrow. We have tested no fluoride, whose gap may be several eV too narrow.", "r²SCAN+U can choose the wrong magnetic order, or give one to a crystal that really has none."], "caution": "The crystal's structure or ground state is in some doubt; see the notes after the results.", "values": {"filled_shells": {"Cr 3d": {"electrons_per_atom": 3.9, "centre_eV": -1.85, "lower_mark_eV": -4.6, "upper_mark_eV": 0.0}, "F 2p": {"electrons_per_atom": 5.7, "centre_eV": -3.28, "lower_mark_eV": -4.9, "upper_mark_eV": -2.4}}, "shares_within_0.3_eV_of_the_valence_band_top_percent": {"Cr 3d": 69, "F 2p": 26, "the rest": 4}, "shares_within_0.3_eV_of_the_conduction_band_bottom_percent": {"Cr 3d": 72, "F 2p": 19, "the rest": 9}, "shares_of_the_highest_filled_state_percent": {"Cr 3d": 69, "F 2p": 27, "the rest": 4}, "shares_of_the_lowest_empty_state_percent": {"Cr 3d": 72, "F 2p": 16, "the rest": 12}, "other_spins_edge_below_the_valence_band_top_eV": 2.32, "other_spins_edge_above_the_conduction_band_bottom_eV": 0.16, "top_and_bottom_have_opposite_spins": false}, "structure": {"cell": {"a": 9.582}, "sites": [["Fr", "4a", 0, 0, 0], ["Fr", "8c", 0.25, 0.25, 0.25], ["Cr", "4b", 0.5, 0.5, 0.5], ["F", "24e", 0.2996, 0, 0]], "relaxed_in": "r²SCAN+U (U = 1 eV on Cr)", "starting_structure": "a guess, made by putting other elements into another crystal's structure, with its cell estimated from like compounds, by learned potentials and a fit to DFT's volumes"}, "ground_state": {"method": "r²SCAN+U", "program": "our DFT code", "energy_above_hull_meV_per_atom": 0, "magnetic_order": "ferromagnetic", "kind_of_order_is_decided_in_this_method": false}, "notes_on_the_results": {"notes": ["The remaining notes are on the crystal's structure and ground state.", "The magnetic order is undecided, since the lowest states are too close to rank with confidence.", "The gap depends on the order: in r²SCAN+U and on the same k-points, another state, with opposed spins and no net moment, has a gap that is 0.12 eV wider."]}, "run_times": {"this_property": ["Our DFT code, r²SCAN+U single point with density of states (10 atoms, 5×5×5 k-mesh, 10×10×10 k-mesh for the density of states, spin-polarised): 25 s on 16 vCPUs (Intel Xeon)."]}}